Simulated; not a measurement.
{"formula": "C8H10N4O2", "space_group": "P2_1/c", "property": "refractive index and optical absorption", "method": {"name": "r²SCAN+rVV10 by independent particles, moved to HSE06's gap, without excitons, local fields, phonons or spin–orbit coupling", "program": "dft", "known_error": "In our tests on three crystals of molecules or rare-gas atoms the refractive index was 6 to 9% too high, partly because their relaxed cells are denser than the measured ones."}, "notes": ["Local fields, which are strong in a molecule or a molecular ion, would lower the index most along its bonds, and can halve the birefringence, though they hardly changed a carbonate's.", "The onsets rest on HSE06's gap, which is too narrow in such crystals, and leave out excitons, which lower a real edge and so take back much of that error, or reverse it. In our two tests, that gap lay 0.3 and 0.4 eV above the measured edge of absorption.", "Coordinates of k are in the reciprocal axes of the conventional cell.", "The remaining notes are on the crystal's structure and ground state.", "In a crystal of molecules, the gap in r²SCAN+rVV10 was typically 35 to 45% narrower than by G₀W₀ in our tests."], "structure": {"cell": {"a": 8.345, "b": 4.943, "c": 10.39, "beta": 109.51}, "sites": [["C", "4e", 0.0158, 0.1645, 0.3969], ["C", "4e", 0.1188, 0.7013, 0.0552], ["C", "4e", 0.1367, 0.5379, 0.9513], ["C", "4e", 0.2789, 0.5787, 0.8992], ["H", "4e", 0.0244, 0.2933, 0.315], ["H", "4e", 0.2103, 0.6415, 0.6003], ["H", "4e", 0.2799, 0.194, 0.8313], ["H", "4e", 0.423, 0.0932, 0.2999], ["H", "4e", 0.4305, 0.0458, 0.0681], ["O", "4e", 0.495, 0.6849, 0.3729], ["N", "4e", 0.3121, 0.1128, 0.3186], ["N", "4e", 0.3611, 0.6932, 0.4283]], "relaxed_in": "r²SCAN+rVV10", "starting_structure": "a measured one from the Crystallography Open Database"}, "values": {"refractive_index_at_long_wavelengths": 1.87, "electronic_permittivity": 3.51, "refractive_index_at_589_nm": 1.96, "refractive_index_at_589_nm_by_polarisation": {"at 37° from c": 1.69, "along b": 1.94, "at 17° from a": 2.2}, "birefringence_at_long_wavelengths": 0.413, "birefringence_at_589_nm": 0.513, "abbe_number": 12, "onset_of_direct_absorption_at_1_per_μm_eV": 3.56, "onset_above_band_gap_eV": 0.13, "onset_of_direct_absorption_at_10_per_μm_eV": 3.57, "direct_absorption_at_589_nm_per_μm": 0, "efficiency_of_an_ideal_solar_cell_0.5_μm_thick_by_direct_absorption_percent": 1.0}, "ground_state": {"method": "r²SCAN+rVV10", "program": "dft", "energy_above_hull_meV_per_atom": 283, "magnetic_order": "none"}, "notes_on_the_results": {"notes": ["Every transition is moved up by 0.87 eV, which makes the least direct gap 3.56 eV, as in HSE06. The band gap in HSE06 is 3.43 eV, and without phonons nothing is absorbed between the two.", "The transition across r²SCAN+rVV10's least direct gap, at a point near k = (0.4, 0.43, 0), is weak: its Kane energy 2|p|²/m is 0.44 eV, as a mean over polarisations. The first transition at that point whose mean Kane energy is 1 eV or more lies 1.20 eV higher. But absorption is strong just above that gap, so the transition across the least direct gap doesn't describe the edge.", "The polarisations' onsets lie close together: their spread, from where one reaches 1 per μm to where all do, is 0.07 eV.", "Up to 11 eV, the mean ε₂, smoothed by 0.1 eV, has 5 peaks, of which the lowest in energy and the most prominent are 3.9 at 3.9 eV, 4.4 at 5.3 eV, 4.2 at 6.3 eV and 1.2 at 7.2 eV.", "The remaining notes are on the crystal's structure and ground state.", "Its volume ends 6% smaller than in the measured structure from which it began. The calculation leaves out thermal and zero-point expansion."]}, "run_times": {"this_property": ["HSE06 single point with band energies (48 atoms, 45 k-points, bands at 10 k-points): 45 s on 16 vCPUs (AMD EPYC).", "r²SCAN+rVV10 single point with independent-particle optics (48 atoms, 50 k-points, 180 bands, k·p interpolation between the k-points): 32 s on 16 vCPUs (Intel Xeon).", "r²SCAN+rVV10 single point with independent-particle optics (48 atoms, 50 k-points, 1 k-point for the optics, 65 empty bands): 23 s on 16 vCPUs (Intel Xeon).", "Together these used 27 vCPU-minutes."]}}